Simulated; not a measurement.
{"title": "Diffusion of Ge through WC, by C vacancies", "series": ["Ge in conducting carbides, on a non-metal's site", "Guests in WC, on the C site"], "method": "Plane-wave PAW DFT in our DFT code, in a neutral periodic cell of the ideal crystal, of fixed size, at 0 K, with no zero-point energy or spin–orbit coupling. The learned potential PET-OMat-S 1.0 proposed starting structures, and gives none of the values. r²SCAN relaxed them with quicker settings: a 2×2×2 k-mesh, a smearing of 0.2 eV, coarser grids, larger cores for a host's late metals, and plane waves that fade out around 390 eV. r²SCAN's energies are single points at those structures, on a 6×6×6 mesh (interpolated from a coarser one) with that cutoff at 390 eV and a search for lower electronic and magnetic states, and are extrapolated from a smearing of 0.1 eV to none. PBEsol, RPBE and optB86b-vdW gave single points on the coarse mesh, with spin only where r²SCAN has moments and with those structures stretched to each one's own lattice, and take r²SCAN's correction for the mesh.", "search": "The potential found 9 forms and tried 46 paths between them. r²SCAN then made 7 relaxations, screened the saddles that could matter by single points, and made 6 climbing-image elastic bands, from bent starts. No saddle's vibrations were calculated. The search allows one vacancy, within 5.2 Å of the guest, and at most one host atom on a wrong site, so it leaves out clusters of vacancies. This is diffusion through the perfect lattice, while in a real film grain boundaries are often much faster.", "definitions": "The migration barrier is the highest saddle of the lowest path found on which the guest can travel without end, over the defect's lowest form. The pair has to travel as a whole, so the vacancy must also get round the guest, or leave it and come back. A binding energy is positive where the two attract. The activation energies are the highest saddle over the lone guest on its site, with and without the cost of making the vacancy, and hold at low temperature while few guests are paired. But where a vacancy costs less than the binding energy, most guests on these sites are paired in equilibrium, so the one with equilibrium vacancies counts from the pair, and equals the migration barrier. Clusters aren't allowed for. A guest that prefers another sort of site has to pay that difference too. A removed host atom goes to a reservoir at either of two limits. Each is where the host meets that pure element (body-centred cubic W; diamond) or, if that comes first, where the other element's vacancies cost nothing. Each method has its own limits, which are named as in r²SCAN. These are outer bounds, which ignore antisites, the host's other compounds and any that the guest would form. A relaxation volume is by how much the defect would swell the crystal at a fixed shape (which the bulk modulus also assumes), and directions are on the conventional cell's three axes.", "known_errors": "Against measurements, the main method's activation energies with equilibrium vacancies, taken at a pure element's chemical potential or midway between the two and not at these records' narrower limits, were 51% off on average (2.25 eV, and at worst 101% too high, for Mo in MoSi₂) for 10 cases in TiC, ZrC, NbC, NiAl, MoSi₂, TiSi₂, CoSi₂ and TiN, and 9 were too high. That misses our mark for the values. The other functionals erred alike. The cell's size and the search's limits explain a part. The rest, which wasn't tested, is probably that real samples are off stoichiometry, and diffuse by clusters of defects or along boundaries. So diffusion in a real film may be many decades faster. The barrier wasn't checked apart from the other terms. In tests, a final mesh 1.6 times as dense moved 9 barriers by 0.01 eV on average (0.4% of their size, and 0.03 eV at most), and 21 vacancies' formation energies by 0.03 eV on average (1.4% of their size, and 0.13 eV at most). Cells of twice the size moved 14 barriers by 0.09 eV on average (3.0% of their size, and 0.39 eV at most), and 12 vacancies' formation energies by 0.07 eV on average (2.3% of their size, and 0.29 eV at most). VASP in our DFT code's place moved 7 barriers by 0.01 eV on average (0.3% of their size, and 0.02 eV at most), and 4 vacancies' formation energies by 0.01 eV on average (0.3% of their size, and 0.02 eV at most). The search can miss a lower path or form. Of 53 routes that a test searched again, twice as hard and with other potentials, 4 ended with a saddle or a resting form over 0.1 eV lower, and 2 with one that much higher, by up to 23% of the barrier. Binding energies are less sure in proportion. The denser mesh moved 7 of them by 0.03 eV on average (9% of their size, and 0.06 eV at most), and the larger cells moved 10 by 0.04 eV (10%, and 0.14 eV at most).", "host": {"name": "WC", "structure": "WC type", "space_group": "P-6m2 (187)", "r²SCAN lattice constants, Å": [2.913, 2.913, 2.836], "r²SCAN bulk modulus, GPa": 404, "supercell": "128 sites, at least 11.34 Å from their images", "formation energy, eV per atom": {"r²SCAN": -0.23, "PBEsol": -0.25, "RPBE": -0.2, "optB86b-vdW": -0.25}, "r²SCAN mean Bader charges, e": {"W": 1.49, "C": -1.49}, "r²SCAN chemical potentials, in eV from the pure elements'": {"W-rich": {"W": 0.0, "C": -0.46}, "C-rich": {"W": -0.46, "C": 0.0}}}, "values": {"migration barrier, eV": {"r²SCAN": 3.89, "PBEsol": 3.55, "RPBE": 3.49, "optB86b-vdW": 3.56}, "vacancy's formation energy, eV": {"against pure C": {"r²SCAN": 2.64, "PBEsol": 2.65, "RPBE": 2.4, "optB86b-vdW": 2.65}, "W-rich": {"r²SCAN": 2.17, "PBEsol": 2.16, "RPBE": 2.0, "optB86b-vdW": 2.16}, "C-rich": {"r²SCAN": 2.64, "PBEsol": 2.65, "RPBE": 2.4, "optB86b-vdW": 2.65}}, "activation energy with equilibrium vacancies, eV": {"W-rich": {"r²SCAN": 5.83, "PBEsol": 5.49, "RPBE": 5.28, "optB86b-vdW": 5.5}, "C-rich": {"r²SCAN": 6.3, "PBEsol": 5.98, "RPBE": 5.68, "optB86b-vdW": 5.99}}, "binding energy of the lowest pair, eV": {"r²SCAN": 0.23, "PBEsol": 0.22, "RPBE": 0.21, "optB86b-vdW": 0.22}, "activation energy at a fixed concentration of vacancies, eV": {"r²SCAN": 3.66, "PBEsol": 3.32, "RPBE": 3.28, "optB86b-vdW": 3.34}, "r²SCAN binding energy of a pair 5.05 Å apart, partly with the quicker settings, eV": 0.08, "the path's highest hop that moves the guest": {"in which": "the guest moves 2.79 Å", "its top over the lowest pair, eV": {"r²SCAN": 3.22, "PBEsol": 3.06, "RPBE": 2.97, "optB86b-vdW": 3.05}}, "directions": "That barrier is for travel within the (0 0 1) plane or any equivalent. A vacancy that goes further than 5.2 Å from the guest wasn't tried, and might open more directions at that barrier."}, "rates": {"about": "Each is log₁₀ of a rate in s⁻¹, as ν exp(−E/kT) with that functional's energy. ν is 13 THz, the frequency in a sine-shaped well of the limiting hop's r²SCAN height, length and mass. That leaves out the entropy and the number of equivalent hops, which can add two or more decades, and an error of 0.1 eV is 0.75 decades at 400 °C.", "one pair's passages over the highest saddle": {"100 °C": {"r²SCAN": -39.4, "PBEsol": -34.8, "RPBE": -34.1, "optB86b-vdW": -34.9}, "400 °C": {"r²SCAN": -16.0, "PBEsol": -13.4, "RPBE": -13.0, "optB86b-vdW": -13.5}, "800 °C": {"r²SCAN": -5.1, "PBEsol": -3.5, "RPBE": -3.3, "optB86b-vdW": -3.6}}}, "the lowest form, in r²SCAN": {"form": "The guest is on a site of C, 0.07 Å from its centre. Empty site: C (2.9 Å from the guest).", "guest's nearest atoms' distances, Å": {"W": [2.33, 2.33, 2.35, 2.35, 2.36, 2.36], "C": [2.85, 2.85, 2.86, 2.92, 2.94, 2.98, 2.99]}, "guest's Bader charge, e": -0.52, "guest's Bader volume, Å³": 12.5, "guest's moment, μB": 0.0, "relaxation volume, Å³": 10.8, "atoms around the guest (x y z from it, Å)": "W 1.50 0.88 1.55; W 1.50 0.88 -1.55; W -0.05 -1.81 -1.49; W -0.05 -1.81 1.49; W -1.61 0.87 -1.49; W -1.61 0.87 1.49; C -0.06 -0.02 2.85; C -0.06 -0.02 -2.85; C 1.43 2.47 0.00; C 1.41 -2.56 0.00; C -1.53 2.50 0.00; C -1.51 -2.57 0.00; C -2.99 -0.01 0.00"}, "the highest saddle, in r²SCAN": {"on a hop in which": "an atom of C moves 2.91 Å", "that atom's nearest atoms' distances, Å": {"Ge": [2.0], "W": [2.07, 2.07, 2.3, 2.3, 2.45, 2.46]}, "guest's nearest atoms' distances, Å": {"C": [2.0], "W": [2.3, 2.3, 2.38, 2.38, 2.4, 2.4]}, "guest's Bader charge, e": -0.21, "guest's Bader volume, Å³": 11.1, "guest's moment, μB": 0.0, "relaxation volume, Å³": 12.0, "atoms around the guest (x y z from it, Å)": "C 1.66 -1.12 0.00; W -1.51 0.85 -1.52; W -1.51 0.85 1.52; W 1.65 0.82 -1.50; W 1.65 0.82 1.50; W 0.09 -1.86 -1.50; W 0.09 -1.86 1.50; C -1.42 2.47 0.00; C 0.08 -0.07 -2.85; C 0.08 -0.07 2.85; C -2.87 -0.05 0.00; C 1.57 2.44 0.00; C -1.35 -2.60 0.00"}, "path": {"about": "Energies here are r²SCAN's with the quicker settings, over form A, which is the lowest with the final ones. These hops can be repeated without end, and each round advances the guest by 2.52 Å along [1 -1 0] on average.", "forms": {"A": {"energy, eV": 0.0, "form": "The guest is on a site of C, 0.07 Å from its centre. Empty site: C (2.9 Å from the guest)."}, "B": {"energy, eV": 3.48, "form": "The guest is on a site of C, 0.15 Å from its centre. Empty or shared sites: C (2.8 Å from the guest), C (2.8 Å from the guest). An atom of C (3.3 Å from the guest) lies off the sites, 1.56 Å from an atom of C."}}, "hops": [{"from": "A", "to": "B", "in which": "an atom of C moves 1.67 Å", "top, eV": 3.6}, {"from": "B", "to": "A", "in which": "an atom of C moves 1.67 Å", "top, eV": 3.6}, {"from": "A", "to": "A", "in which": "an atom of C moves 2.91 Å", "top, eV": 3.73}, {"from": "A", "to": "A", "in which": "the guest moves 2.79 Å", "top, eV": 3.11}]}, "run_times": ["r²SCAN relaxation of the perfect supercell, in our DFT code (128 atoms): 47 s on 16 vCPUs (AMD EPYC).", "r²SCAN single points at the full cutoff, on the fine mesh with a search for lower electronic states, and on the coarse mesh, in our DFT code, 10 runs (127 to 128 atoms): 577 to 1,566 s each on 16 vCPUs (AMD EPYC, Intel Xeon).", "single points in PBEsol, RPBE, optB86b-vdW, in our DFT code, 4 runs (127 to 128 atoms): 85 to 1,946 s each on 8 vCPUs (AMD EPYC).", "relaxations of a reference crystal or molecule in each functional, in our DFT code, 8 runs (1 to 8 atoms): 4 to 17 s each on 8 vCPUs (AMD EPYC).", "a search for forms and paths with the learned potential PET-OMat-S 1.0, which only proposes structures (127 atoms): 1,000 s on 8 vCPUs (AMD EPYC).", "a stretch of the search for the lowest path, which is many r²SCAN relaxations and elastic bands, in our DFT code (127 atoms): 1,855 s on 16 vCPUs (AMD EPYC).", "a search for single sites' forms with the learned potential PET-OMat-S 1.0, which only proposes structures, 2 runs (127 to 128 atoms): 61 to 397 s each on 4 vCPUs (AMD EPYC, Intel Xeon).", "r²SCAN relaxations of one site, in our DFT code, 2 runs (127 to 128 atoms): 54 to 80 s each on 8 vCPUs (AMD EPYC)."]}